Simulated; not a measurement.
{"formula": "CuCo5S8", "space_group": "F-43m", "property": "Bader charges", "method": {"name": "r²SCAN, with Bader's analysis of the density", "program": "our DFT code", "known_error": "In our tests on over 100 crystals, our DFT code's and VASP's mean charges of an element differed by 0.01 e in the median, and by about 0.3 e at most, in perchlorates, where our DFT code's match a calculation with all the electrons."}, "notes": ["Sites are numbered by element in the order of the structure's list, and are given only where an element's atoms differ by 0.05 e or more.", "A Bader charge is not an oxidation state: in a salt it's usually smaller, and in an alloy it also counts how the atoms share the space.", "Our own script averages the atoms' charges, and gives any maximum of the density on a bond between two like atoms of a non-metal or metalloid to those atoms.", "Electrons between the atoms, as in an electride, count as an atom's unless the density has a maximum there.", "The remaining notes are on the crystal's structure and ground state.", "Without a U, r²SCAN can turn an insulating sulfide or selenide with moments into a metal, as r²SCAN did GaV₄S₈ in our tests, though most such metals had no gap in HSE06 either.", "r²SCAN can give a metal moments that are too large, or that the real one lacks, and can choose the wrong order."], "caution": "The crystal's structure or ground state is in some doubt; see the notes after the results.", "structure": {"cell": {"a": 9.431}, "sites": [["Cu", "4a", 0, 0, 0], ["Co", "4c", 0.25, 0.25, 0.25], ["Co", "16e", 0.6259, 0.6259, 0.6259], ["S", "16e", 0.3861, 0.3861, 0.3861], ["S", "16e", 0.8625, 0.8625, 0.8625]], "relaxed_in": "r²SCAN", "starting_structure": "a calculated one from the Materials Project"}, "values": {"mean_charges_e": {"Cu": 0.59, "Co": 0.8, "S": -0.58}, "charges_of_unlike_sites_e": {"S1": -0.6, "S2": -0.55}, "mean_basin_volumes_Å3": {"Cu": 13.2, "Co": 9.7, "S": 18.5}}, "ground_state": {"method": "r²SCAN", "program": "our DFT code", "energy_above_hull_meV_per_atom": 0, "magnetic_order": "ferromagnetic"}, "notes_on_the_results": {"notes": ["The remaining notes are on the crystal's structure and ground state.", "The Co ions lie on a symmetry axis and, by a rough count from the net moment, may have their d level partly filled. Uniform strains that split it led to no clearly lower state, but no run started from a Jahn–Teller distortion that alternates from ion to ion. So r²SCAN could have missed a gap that needs such a distortion, or an order of the orbitals or charges."]}, "run_times": {"this_property": ["Our DFT code, r²SCAN single point with Bader charges (14 atoms, 8×8×8 k-mesh, spin-polarised): 97 s on 4 vCPUs (AMD EPYC)."]}}